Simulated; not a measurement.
{"formula": "Pd7InAs2Te2", "space_group": "I4/mmm", "property": "optical response and colour of a metal", "method": {"name": "r²SCAN", "program": "dft", "known_error": "In our tests on 21 metals, its reflectance near 633 nm missed the measured one by 4 percentage points in the median, but by 19 to 28 in copper, TiN and AuAl₂, and in an earlier test by 38 in VN."}, "notes": ["The spectrum is that of independent particles, without local fields or spin–orbit coupling. The free electrons' damping isn't calculated, but taken as 0.1 eV. The transitions between bands are smeared by 0.1 eV, and their lifetimes, which would smooth peaks and dips, are left out.", "A reflectance is a flat surface's at normal incidence, and the colour is that of its mirror reflection in daylight. They and ε are means over polarisations. The film is free-standing and has that mean ε, and the sunlight is AM1.5G. The sphere is far smaller than the wavelength, and a value for a range is a mean over photon energy.", "The lowest plasmon is taken as the first energy at which ε₁ rises through zero with an ε₂ under 2, or under 5 if that zero is sharp. The strongest peak of energy loss can lie far higher. Over 8 eV ε₁ often grazes zero, so the plasmon can be many eV wide, and another zero could have counted. Its energy hasn't been tested against measurement."], "structure": {"cell": {"a": 3.956, "c": 29.573}, "sites": [["Pd", "2a", 0, 0, 0], ["Pd", "4e", 0, 0, 0.201], ["Pd", "8g", 0, 0.5, 0.0703], ["In", "2b", 0, 0, 0.5], ["As", "4e", 0, 0, 0.1188], ["Te", "4e", 0, 0, 0.2924]], "relaxed_in": "r²SCAN", "starting_structure": "a calculated one from the Alexandria database"}, "values": {"unscreened_plasma_energy_of_free_electrons_eV": 4.84, "least_unscreened_plasma_energy_over_polarisations_eV": 2.02, "polarisation_of_plasmon_and_onset": "across c", "lowest_plasmon_eV": 15.0, "interband_onset_eV": null, "reflectance_percent": {"450 nm": 62, "550 nm": 69, "633 nm": 68, "650 nm": 68}, "permittivity_at_633_nm": {"ε1": -13, "ε2": 23}, "interband_ε2": {"0.5 eV": 35, "0.75 eV": 32, "1 eV": 52, "1.25 eV": 56, "1.5 eV": 33, "2 eV": 22, "3 eV": 8.6, "5 eV": 4.6}, "plasmonic_quality_−ε1/ε2_at_633_nm": 0.58, "colour_CIELAB": {"L*": 86, "a*": -2, "b*": 6, "C*": 6}, "sunlight_absorbed_by_an_opaque_piece_percent": 31, "daylight_through_a_10_nm_film_percent": 23, "width_of_hyperbolic_range_eV": 0.0, "absorption_of_a_small_sphere_in_water_um2_per_um3": {"400 to 700 nm": 18, "700 to 1350 nm": 3.0}, "mean_interband_ε2_from_800_to_2500_nm": 43}, "ground_state": {"method": "r²SCAN", "program": "dft", "energy_above_hull_meV_per_atom": 35, "magnetic_order": "none"}, "notes_on_the_results": {"notes": ["The free electrons' plasma energy is 4.84 eV (5.8 across c and 2.0 along c). The plasmon is given for light polarised across c, where the crystal conducts best. That polarisation's ε₁ first rises through zero at 6.77 eV, but with an ε₂ of 2.8 that is too damped to count as a plasmon. With such a loss a zero counts only if its width is under a fifth of its energy, and this one's width is 3.03 eV. The lowest zero that is sharp, or has little loss, is the plasmon at 15.00 eV.", "Up to 8 eV, the mean ε₂ of the transitions between bands has a local peak of 56 at 1.2 eV. For light polarised across c, the ε₂ of the transitions between bands is already over 1 at 0.3 eV, the lowest energy that is looked at, so no onset is given. A clear window, in which it stays under 1 just above the plasmon, is looked for only where the plasmon lies under 5 eV.", "At 633 nm, depending on the polarisation, it reflects 71% across c and 64% along c, a contrast of 7 points.", "The absorption of a small sphere of it in water has no strong, clear peak between 0.5 and 5 eV, but rises to 85 μm² per μm³ by 5 eV. The sphere's plasmon needs ε₁ near −3.5 and a small ε₂.", "From 6.78 eV to 8 eV, the highest that is looked at, ε₁ is negative for one polarisation and positive for another, and that is the widest of several such stretches. But to count as hyperbolic it has to be larger in size than ε₂ in both, and no such range is 0.05 eV wide. Within that stretch it comes nearest at 7.41 eV, where ε is 0.85 + 2.9i across c and −0.99 + 3.4i along c."]}, "run_times": {"this_property": ["r²SCAN single point with independent-particle optics (12 atoms, 256 k-points, 128-point k-mesh for the optics, 206 bands, k·p interpolation between the k-points): 2.0 min on 4 vCPUs (Intel Xeon)."]}}